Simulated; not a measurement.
{"material": "amorphous B₀.₉Ti₀.₁O₁.₅₅ on GaAs", "family": "amorphous insulators on silicon, germanium and other cubic channels", "design": {"channel": "GaAs", "host": "B", "guest": "Ti", "share": 0.1, "nitrogen": 0}, "what": "one periodic stack of amorphous B₀.₉Ti₀.₁O₁.₅₅ and GaAs(001), with two interfaces", "formula": "Ga48Ti6As40B56O108", "method": "A stack is periodic, with two abrupt interfaces on GaAs(001), and has no native oxide, interlayer, hydrogen or fixed charge. Both of the channel's faces end in Ga. The insulator has just enough extra anions to take the electrons of the faces' cut bonds. The insulator was melted and quenched between the faces by the learned potential PET-MAD, with every mass set to 25 u, under restraints that keep the channel whole, its back bonds free of anions, the anions apart and the film unpolarised. Then r²SCAN relaxed it for up to about eight steps at one k-point, with the channel's inner planes held, and lined up the two sides by the potentials at their atoms. The insulator's edges are medians over 6 cells of the glass alone, which PET-MAD quenched and r²SCAN relaxed. They are from PBE0 with 1/ε∞ of exact exchange, in one snapshot of PET-MAD's zero-point and 300 K vibrations. The channel's edges are HSE06's at r²SCAN's lattice, with the valence edge raised as spin–orbit coupling raises r²SCAN's. The code is our DFT code, but for the channel's lattice and spin–orbit shift and the glass's ε∞, which are VASP's.", "check_against_measurements": {"summary": "This method failed its check, against internal photoemission from one group on 12 channels and photoemission from seven groups on silicon. Between channels, a change in the insulator's conduction edge over the channel's valence edge was 0.68 eV off (root mean square), where 0.5 was allowed and predicting no change gives 0.70. A change of insulator was 0.69 eV off for electrons, against 0.64, and 0.87 for holes, against 0.92. Without silica, both were about twice as far off as predicting no change. Against internal photoemission, the conduction edges of insulators other than silica lay 0.5 eV too low on silicon, on average, and 0.5 eV too high on germanium. Barriers for holes were 0.7 eV too high on average, and Al₂O₃'s and HfO₂'s on silicon 0.9 to 2.3 eV too high. Nine of the alloy channels weren't compared, SiGe among them. The channel's gap, which the barrier for electrons subtracts, is unchecked, as are the density, the permittivity and the bonds.", "properties": {}}, "caveats": ["The potential feels no long-range field, and it sets where the ions near the interface end up, and so the interface's dipole. Melting eight pairs again in r²SCAN moved their mean barriers by up to 0.7 eV, and the standard errors leave that out.", "A stack has a gap if r²SCAN gives it over 0.3 eV at its one k-point. The others are averaged in, and the mean is unsound if they are the majority.", "By our own rule, a cell is partly crystallised if its cations' strongest Bragg peak is over half a perfect crystal's. Glassy ones have 0.15 to 0.4 of it, and some lie between.", "The hybrid's gaps of these glasses can miss those of real films by about 2 eV either way. Silica's is 9.9 eV against a measured 8.9 (Afanas'ev and Stesmans, 2000)."], "this_stack": {"electron_barrier_ev": 1.027, "hole_barrier_ev": 6.414, "r2scan_gap_at_one_k_point_ev": 0.15}, "mean_of_all_stacks": {"electron_barrier_ev": 2.68, "hole_barrier_ev": 4.761, "percent_with_a_gap": 90.0}, "partly_crystallised": false, "strongest_bragg_peak_of_the_cations": 0.138, "mean_atom_of_the_channel_faces": {"bonds_to_insulator_anions": 2.062, "bonds_to_insulator_cations": 0.0, "bonds_along_the_face": 0.0, "share_with_under_four_bonds": 0.0}, "largest_force_left_ev_angstrom": 0.11, "quench_ps": 14.1, "structure_from_learned_potential": {"lattice_angstrom": [[11.336, 0.0, 0.0], [0.0, 11.336, 0.0], [0.0, 0.0, 33.285]], "sites_fractional": [["Ga", 0.9774, 0.975, 0.4264], ["Ga", 0.2624, 0.236, 0.428], ["Ga", 0.9971, 0.482, 0.4245], ["Ga", 0.2751, 0.7898, 0.4269], ["Ga", 0.5099, 0.0104, 0.4162], ["Ga", 0.712, 0.2087, 0.434], ["Ga", 0.5093, 0.4995, 0.432], ["Ga", 0.7667, 0.7469, 0.4142], ["As", 0.1398, 0.3728, 0.3854], ["As", 0.3767, 0.1287, 0.3785], ["As", 0.1288, 0.8829, 0.3828], ["As", 0.3823, 0.6319, 0.3895], ["As", 0.6314, 0.373, 0.3878], ["As", 0.8664, 0.1219, 0.3872], ["As", 0.632, 0.8746, 0.3785], ["As", 0.8928, 0.6175, 0.3785], ["Ga", 0.0015, 0.2496, 0.3447], ["Ga", 0.2493, 0.0032, 0.339], ["Ga", 0.0087, 0.7538, 0.3397], ["Ga", 0.2539, 0.5045, 0.3433], ["Ga", 0.5059, 0.2601, 0.3413], ["Ga", 0.7551, 0.0055, 0.3395], ["Ga", 0.5002, 0.7478, 0.341], ["Ga", 0.7509, 0.4962, 0.3418], ["As", 0.125, 0.125, 0.298], ["As", 0.375, 0.375, 0.298], ["As", 0.125, 0.625, 0.298], ["As", 0.375, 0.875, 0.298], ["As", 0.625, 0.125, 0.298], ["As", 0.875, 0.375, 0.298], ["As", 0.625, 0.625, 0.298], ["As", 0.875, 0.875, 0.298], ["Ga", 0.0, 0.0, 0.2554], ["Ga", 0.25, 0.25, 0.2554], ["Ga", 0.0, 0.5, 0.2554], ["Ga", 0.25, 0.75, 0.2554], ["Ga", 0.5, 0.0, 0.2554], ["Ga", 0.75, 0.25, 0.2554], ["Ga", 0.5, 0.5, 0.2554], ["Ga", 0.75, 0.75, 0.2554], ["As", 0.125, 0.375, 0.2129], ["As", 0.375, 0.125, 0.2129], ["As", 0.125, 0.875, 0.2129], ["As", 0.375, 0.625, 0.2129], ["As", 0.625, 0.375, 0.2129], ["As", 0.875, 0.125, 0.2129], ["As", 0.625, 0.875, 0.2129], ["As", 0.875, 0.625, 0.2129], ["Ga", 0.0, 0.25, 0.1703], ["Ga", 0.25, 0.0, 0.1703], ["Ga", 0.0, 0.75, 0.1703], ["Ga", 0.25, 0.5, 0.1703], ["Ga", 0.5, 0.25, 0.1703], ["Ga", 0.75, 0.0, 0.1703], ["Ga", 0.5, 0.75, 0.1703], ["Ga", 0.75, 0.5, 0.1703], ["As", 0.125, 0.125, 0.1277], ["As", 0.375, 0.375, 0.1277], ["As", 0.125, 0.625, 0.1277], ["As", 0.375, 0.875, 0.1277], ["As", 0.625, 0.125, 0.1277], ["As", 0.875, 0.375, 0.1277], ["As", 0.625, 0.625, 0.1277], ["As", 0.875, 0.875, 0.1277], ["Ga", 0.9973, 0.9989, 0.0838], ["Ga", 0.2505, 0.2506, 0.0862], ["Ga", 0.9955, 0.5006, 0.0837], ["Ga", 0.2508, 0.748, 0.0869], ["Ga", 0.5036, 0.998, 0.0861], ["Ga", 0.7565, 0.2479, 0.084], ["Ga", 0.4969, 0.5035, 0.085], ["Ga", 0.7513, 0.751, 0.0823], ["As", 0.1266, 0.3734, 0.0441], ["As", 0.3774, 0.1232, 0.0468], ["As", 0.1204, 0.8618, 0.0457], ["As", 0.3747, 0.6343, 0.0421], ["As", 0.6252, 0.3769, 0.0458], ["As", 0.8846, 0.1296, 0.0381], ["As", 0.623, 0.8827, 0.0385], ["As", 0.8695, 0.6219, 0.0387], ["Ga", 0.0128, 0.2628, 0.9942], ["Ga", 0.2547, 0.9873, 0.0105], ["Ga", 0.0187, 0.7251, 0.9981], ["Ga", 0.228, 0.5195, 0.0046], ["Ga", 0.4982, 0.253, 0.0061], ["Ga", 0.7293, 0.0332, 0.9982], ["Ga", 0.4776, 0.7769, 0.9965], ["Ga", 0.719, 0.5123, 0.9989], ["O", 0.8816, 0.3174, 0.7015], ["B", 0.9888, 0.3489, 0.714], ["Ti", 0.7968, 0.1826, 0.7112], ["O", 0.9016, 0.4076, 0.5085], ["O", 0.5253, 0.7985, 0.4913], ["B", 0.5667, 0.466, 0.9046], ["Ti", 0.2904, 0.1285, 0.5333], ["B", 0.4059, 0.3148, 0.4803], ["B", 0.2038, 0.4891, 0.6191], ["B", 0.7114, 0.9953, 0.5734], ["B", 0.0101, 0.8039, 0.8521], ["B", 0.215, 0.1182, 0.6586], ["O", 0.2984, 0.5035, 0.9512], ["B", 0.99, 0.8523, 0.9222], ["B", 0.0282, 0.0024, 0.873], ["O", 0.4167, 0.0855, 0.8768], ["O", 0.5327, 0.6346, 0.6108], ["O", 0.145, 0.1416, 0.5132], ["O", 0.2861, 0.5209, 0.8192], ["B", 0.141, 0.5771, 0.5533], ["O", 0.2735, 0.577, 0.7508], ["B", 0.523, 0.0248, 0.5371], ["B", 0.725, 0.5237, 0.6649], ["O", 0.4136, 0.7332, 0.7486], ["O", 0.1327, 0.147, 0.4415], ["Ti", 0.6472, 0.6936, 0.4959], ["O", 0.0353, 0.9195, 0.8429], ["B", 0.3158, 0.626, 0.8378], ["O", 0.8294, 0.9993, 0.5639], ["B", 0.5642, 0.5992, 0.5724], ["B", 0.4503, 0.9852, 0.765], ["O", 0.2689, 0.1962, 0.7511], ["O", 0.4656, 0.3518, 0.5133], ["O", 0.9993, 0.767, 0.5036], ["O", 0.3013, 0.2373, 0.5725], ["O", 0.6057, 0.6194, 0.9817], ["O", 0.1433, 0.0787, 0.6298], ["B", 0.2777, 0.0906, 0.728], ["O", 0.3964, 0.9034, 0.4469], ["O", 0.96, 0.8206, 0.9595], ["O", 0.0037, 0.9692, 0.9115], ["O", 0.2212, 0.3825, 0.7731], ["O", 0.2101, 0.73, 0.6846], ["O", 0.9882, 0.7267, 0.8218], ["O", 0.4333, 0.0439, 0.6292], ["O", 0.4684, 0.2484, 0.7609], ["O", 0.1916, 0.7733, 0.4721], ["B", 0.5611, 0.1719, 0.7547], ["B", 0.8434, 0.395, 0.945], ["O", 0.3424, 0.2116, 0.4814], ["B", 0.0965, 0.7459, 0.6773], ["O", 0.0449, 0.5314, 0.4744], ["B", 0.0088, 0.1762, 0.7602], ["B", 0.3271, 0.0577, 0.9029], ["B", 0.3881, 0.4187, 0.9518], ["B", 0.1744, 0.1497, 0.9478], ["O", 0.0449, 0.1197, 0.8661], ["O", 0.6001, 0.1009, 0.4479], ["O", 0.3938, 0.6974, 0.6567], ["O", 0.9135, 0.1237, 0.7435], ["B", 0.5398, 0.5098, 0.6982], ["O", 0.0327, 0.3121, 0.8388], ["B", 0.8483, 0.3531, 0.4757], ["O", 0.3154, 0.8916, 0.655], ["B", 0.057, 0.5314, 0.6778], ["O", 0.442, 0.8952, 0.791], ["O", 0.3947, 0.3767, 0.4453], ["B", 0.1176, 0.7368, 0.5009], ["O", 0.7297, 0.8005, 0.7377], ["Ti", 0.2003, 0.6142, 0.9208], ["O", 0.7977, 0.6922, 0.7963], ["O", 0.2844, 0.4116, 0.6345], ["B", 0.2996, 0.8635, 0.941], ["O", 0.3546, 0.8912, 0.9785], ["B", 0.4016, 0.7816, 0.7862], ["O", 0.2406, 0.0083, 0.5704], ["B", 0.5833, 0.3786, 0.644], ["O", 0.297, 0.6314, 0.8778], ["B", 0.4102, 0.9278, 0.6309], ["B", 0.308, 0.7767, 0.6655], ["O", 0.549, 0.0545, 0.7643], ["O", 0.5847, 0.5833, 0.909], ["O", 0.5125, 0.4973, 0.5589], ["O", 0.2005, 0.0789, 0.6973], ["O", 0.6327, 0.982, 0.5427], ["O", 0.6716, 0.0016, 0.6124], ["O", 0.6379, 0.2014, 0.9062], ["B", 0.5987, 0.2781, 0.8781], ["O", 0.7419, 0.0528, 0.9434], ["O", 0.4769, 0.841, 0.6125], ["O", 0.4376, 0.9787, 0.5116], ["O", 0.8888, 0.3791, 0.9069], ["O", 0.3615, 0.7233, 0.8189], ["B", 0.8948, 0.6485, 0.8181], ["O", 0.8346, 0.5758, 0.6631], ["O", 0.0082, 0.0216, 0.4775], ["O", 0.3518, 0.1738, 0.8165], ["B", 0.272, 0.33, 0.6641], ["O", 0.5446, 0.2885, 0.6207], ["O", 0.6253, 0.396, 0.8777], ["Ti", 0.9798, 0.4397, 0.8688], ["O", 0.296, 0.213, 0.6529], ["Ti", 0.4283, 0.1886, 0.6033], ["B", 0.92, 0.9696, 0.5882], ["B", 0.6591, 0.1387, 0.94], ["B", 0.7145, 0.0026, 0.6501], ["O", 0.1668, 0.6778, 0.5336], ["O", 0.8547, 0.7878, 0.6803], ["O", 0.3568, 0.0094, 0.7389], ["B", 0.9974, 0.4815, 0.5079], ["O", 0.5394, 0.536, 0.4883], ["O", 0.5293, 0.2387, 0.8465], ["O", 0.3085, 0.9412, 0.9101], ["O", 0.6725, 0.6472, 0.4438], ["B", 0.7952, 0.7095, 0.7564], ["O", 0.8998, 0.3661, 0.9796], ["B", 0.5076, 0.463, 0.5195], ["O", 0.2187, 0.5454, 0.5843], ["B", 0.4702, 0.7255, 0.6254], ["B", 0.9306, 0.8504, 0.653], ["O", 0.2351, 0.3552, 0.7016], ["O", 0.5113, 0.4143, 0.6751], ["B", 0.1421, 0.0231, 0.5922], ["O", 0.8882, 0.8353, 0.4443], ["B", 0.5652, 0.648, 0.9434], ["O", 0.7918, 0.7644, 0.5012], ["B", 0.7488, 0.8372, 0.6998], ["O", 0.1137, 0.607, 0.977], ["O", 0.0196, 0.651, 0.6864], ["O", 0.8589, 0.6366, 0.7321], ["O", 0.0321, 0.4579, 0.708], ["O", 0.0542, 0.1469, 0.7955], ["O", 0.6942, 0.4307, 0.6403], ["O", 0.1037, 0.2451, 0.9497], ["O", 0.23, 0.7679, 0.9386], ["O", 0.6424, 0.6588, 0.5507], ["O", 0.8979, 0.5401, 0.8341], ["B", 0.0444, 0.1947, 0.8343], ["O", 0.0484, 0.841, 0.6591], ["O", 0.4649, 0.5405, 0.7277], ["B", 0.4525, 0.8879, 0.4837], ["O", 0.0338, 0.9851, 0.579], ["O", 0.1615, 0.0614, 0.975], ["O", 0.0502, 0.5026, 0.5449], ["O", 0.4729, 0.409, 0.9235], ["O", 0.7598, 0.2743, 0.4814], ["O", 0.7719, 0.0991, 0.666], ["O", 0.5998, 0.1563, 0.9768], ["O", 0.2627, 0.1476, 0.9185], ["O", 0.4805, 0.1234, 0.5555], ["O", 0.1039, 0.5136, 0.6422], ["O", 0.7369, 0.4472, 0.9494], ["O", 0.6458, 0.5669, 0.6927], ["B", 0.3841, 0.6177, 0.7414], ["B", 0.0939, 0.1043, 0.4774], ["B", 0.8975, 0.791, 0.484], ["O", 0.4975, 0.7462, 0.943], ["B", 0.8812, 0.6526, 0.692], ["B", 0.4348, 0.1664, 0.8481], ["O", 0.6853, 0.9141, 0.6783], ["O", 0.0031, 0.7681, 0.8916], ["O", 0.3839, 0.3466, 0.9839], ["O", 0.6631, 0.2133, 0.7387], ["B", 0.3678, 0.2136, 0.7795], ["O", 0.0893, 0.5257, 0.8946], ["B", 0.2597, 0.4948, 0.7805], ["O", 0.8826, 0.915, 0.6246], ["O", 0.8829, 0.3753, 0.4371], ["O", 0.0637, 0.272, 0.7368], ["B", 0.205, 0.3137, 0.7394]]}, "structure_after_r2scan": {"lattice_angstrom": [[11.336, 0.0, 0.0], [0.0, 11.336, 0.0], [0.0, 0.0, 33.285]], "sites_fractional": [["Ga", 0.9797, 0.9766, 0.4244], ["Ga", 0.2565, 0.2539, 0.4205], ["Ga", 0.9924, 0.4856, 0.4235], ["Ga", 0.2729, 0.7824, 0.4284], ["Ga", 0.5059, 0.0082, 0.4185], ["Ga", 0.7104, 0.204, 0.4329], ["Ga", 0.4884, 0.4805, 0.4306], ["Ga", 0.77, 0.7514, 0.4134], ["As", 0.1307, 0.3799, 0.3813], ["As", 0.3736, 0.1247, 0.3793], ["As", 0.131, 0.8794, 0.3837], ["As", 0.3767, 0.6264, 0.3894], ["As", 0.6254, 0.3672, 0.3884], ["As", 0.8656, 0.1206, 0.3864], ["As", 0.6279, 0.874, 0.3799], ["As", 0.8907, 0.6191, 0.3775], ["Ga", 0.9976, 0.2476, 0.3429], ["Ga", 0.2484, 0.0006, 0.3388], ["Ga", 0.0089, 0.754, 0.3392], ["Ga", 0.2537, 0.506, 0.341], ["Ga", 0.5033, 0.2552, 0.3409], ["Ga", 0.7527, 0.0027, 0.3395], ["Ga", 0.4988, 0.7454, 0.3413], ["Ga", 0.7472, 0.4944, 0.342], ["As", 0.125, 0.125, 0.298], ["As", 0.375, 0.375, 0.298], ["As", 0.125, 0.625, 0.298], ["As", 0.375, 0.875, 0.298], ["As", 0.625, 0.125, 0.298], ["As", 0.875, 0.375, 0.298], ["As", 0.625, 0.625, 0.298], ["As", 0.875, 0.875, 0.298], ["Ga", 0.0, 0.0, 0.2554], ["Ga", 0.25, 0.25, 0.2554], ["Ga", 0.0, 0.5, 0.2554], ["Ga", 0.25, 0.75, 0.2554], ["Ga", 0.5, 0.0, 0.2554], ["Ga", 0.75, 0.25, 0.2554], ["Ga", 0.5, 0.5, 0.2554], ["Ga", 0.75, 0.75, 0.2554], ["As", 0.125, 0.375, 0.2129], ["As", 0.375, 0.125, 0.2129], ["As", 0.125, 0.875, 0.2129], ["As", 0.375, 0.625, 0.2129], ["As", 0.625, 0.375, 0.2129], ["As", 0.875, 0.125, 0.2129], ["As", 0.625, 0.875, 0.2129], ["As", 0.875, 0.625, 0.2129], ["Ga", 0.0, 0.25, 0.1703], ["Ga", 0.25, 0.0, 0.1703], ["Ga", 0.0, 0.75, 0.1703], ["Ga", 0.25, 0.5, 0.1703], ["Ga", 0.5, 0.25, 0.1703], ["Ga", 0.75, 0.0, 0.1703], ["Ga", 0.5, 0.75, 0.1703], ["Ga", 0.75, 0.5, 0.1703], ["As", 0.125, 0.125, 0.1277], ["As", 0.375, 0.375, 0.1277], ["As", 0.125, 0.625, 0.1277], ["As", 0.375, 0.875, 0.1277], ["As", 0.625, 0.125, 0.1277], ["As", 0.875, 0.375, 0.1277], ["As", 0.625, 0.625, 0.1277], ["As", 0.875, 0.875, 0.1277], ["Ga", 0.9951, 0.0008, 0.0844], ["Ga", 0.2498, 0.2507, 0.0861], ["Ga", 0.9936, 0.502, 0.0844], ["Ga", 0.2487, 0.7503, 0.0872], ["Ga", 0.5039, 0.9973, 0.0862], ["Ga", 0.7543, 0.2495, 0.0841], ["Ga", 0.4964, 0.5036, 0.0856], ["Ga", 0.7498, 0.7523, 0.0823], ["As", 0.122, 0.3736, 0.0443], ["As", 0.3761, 0.1206, 0.0469], ["As", 0.117, 0.8643, 0.0459], ["As", 0.3726, 0.6342, 0.0429], ["As", 0.622, 0.3779, 0.0452], ["As", 0.8799, 0.1293, 0.0381], ["As", 0.6193, 0.8821, 0.0371], ["As", 0.8669, 0.6217, 0.0385], ["Ga", 0.0023, 0.2655, 0.9957], ["Ga", 0.2484, 0.9904, 0.0102], ["Ga", 0.0162, 0.7285, 0.9992], ["Ga", 0.2264, 0.5199, 0.0066], ["Ga", 0.4962, 0.2498, 0.0067], ["Ga", 0.7266, 0.0327, 0.9979], ["Ga", 0.4707, 0.7744, 0.9967], ["Ga", 0.7095, 0.5194, 0.9996], ["O", 0.8717, 0.2907, 0.7052], ["B", 0.9794, 0.3266, 0.7155], ["Ti", 0.7929, 0.1556, 0.7182], ["O", 0.9178, 0.3863, 0.5064], ["O", 0.5292, 0.7806, 0.4934], ["B", 0.5683, 0.4707, 0.9067], ["Ti", 0.2986, 0.107, 0.5335], ["B", 0.4035, 0.2933, 0.4842], ["B", 0.1921, 0.4668, 0.6194], ["B", 0.7204, 0.9868, 0.5722], ["B", 0.9416, 0.831, 0.8542], ["B", 0.2232, 0.1001, 0.6595], ["O", 0.301, 0.5033, 0.9537], ["B", 0.9586, 0.8648, 0.9251], ["B", 0.9943, 0.0209, 0.8779], ["O", 0.414, 0.1015, 0.8818], ["O", 0.5739, 0.6484, 0.603], ["O", 0.154, 0.1276, 0.5158], ["O", 0.2872, 0.4988, 0.8215], ["B", 0.1382, 0.5682, 0.5549], ["O", 0.2594, 0.5655, 0.7546], ["B", 0.5296, 0.0025, 0.5395], ["B", 0.7098, 0.509, 0.6652], ["O", 0.403, 0.7178, 0.7502], ["O", 0.1376, 0.1784, 0.4465], ["Ti", 0.6607, 0.6843, 0.4947], ["O", 0.9745, 0.9458, 0.8459], ["B", 0.3244, 0.6006, 0.8415], ["O", 0.8387, 0.9874, 0.5636], ["B", 0.586, 0.588, 0.5666], ["B", 0.4473, 0.9675, 0.7702], ["O", 0.2639, 0.1804, 0.7526], ["O", 0.4577, 0.3507, 0.5151], ["O", 0.003, 0.771, 0.5014], ["O", 0.3087, 0.2162, 0.5743], ["O", 0.5971, 0.6275, 0.9811], ["O", 0.1528, 0.0579, 0.6307], ["B", 0.2785, 0.0737, 0.7305], ["O", 0.4008, 0.8905, 0.449], ["O", 0.949, 0.8266, 0.9627], ["O", 0.9913, 0.9801, 0.9162], ["O", 0.2165, 0.3662, 0.7744], ["O", 0.2098, 0.6723, 0.6683], ["O", 0.9154, 0.7606, 0.8222], ["O", 0.4151, 0.0233, 0.6364], ["O", 0.4632, 0.2318, 0.7622], ["O", 0.2046, 0.7546, 0.4763], ["B", 0.557, 0.1557, 0.7599], ["B", 0.8358, 0.4038, 0.9466], ["O", 0.3678, 0.1806, 0.4887], ["B", 0.0973, 0.7049, 0.6659], ["O", 0.0461, 0.5292, 0.4737], ["B", 0.0057, 0.1662, 0.7659], ["B", 0.3188, 0.071, 0.9054], ["B", 0.3895, 0.4171, 0.9542], ["B", 0.1646, 0.1628, 0.9492], ["O", 0.0166, 0.1387, 0.872], ["O", 0.5995, 0.0978, 0.4491], ["O", 0.4029, 0.6643, 0.6432], ["O", 0.915, 0.1045, 0.7498], ["B", 0.5234, 0.4925, 0.6981], ["O", 0.026, 0.3289, 0.8414], ["B", 0.8548, 0.3431, 0.4736], ["O", 0.3081, 0.8502, 0.6508], ["B", 0.04, 0.4944, 0.6727], ["O", 0.4425, 0.8734, 0.7943], ["O", 0.3762, 0.3522, 0.4486], ["B", 0.118, 0.7312, 0.5025], ["O", 0.7169, 0.7713, 0.729], ["Ti", 0.2055, 0.6151, 0.9228], ["O", 0.7653, 0.6628, 0.7893], ["O", 0.2799, 0.4015, 0.6365], ["B", 0.2889, 0.8671, 0.9389], ["O", 0.3344, 0.8816, 0.9778], ["B", 0.4016, 0.7603, 0.7891], ["O", 0.2513, 0.9838, 0.5721], ["B", 0.5747, 0.3581, 0.6455], ["O", 0.3144, 0.6021, 0.8812], ["B", 0.4022, 0.9063, 0.6315], ["B", 0.3086, 0.7314, 0.6537], ["O", 0.5446, 0.0392, 0.7702], ["O", 0.5803, 0.5895, 0.9084], ["O", 0.4974, 0.5132, 0.5552], ["O", 0.2106, 0.0576, 0.6979], ["O", 0.643, 0.9654, 0.5419], ["O", 0.6805, 0.0064, 0.6108], ["O", 0.6419, 0.2056, 0.9057], ["B", 0.5981, 0.2825, 0.8788], ["O", 0.741, 0.0527, 0.9426], ["O", 0.4817, 0.8353, 0.6113], ["O", 0.4428, 0.9587, 0.5146], ["O", 0.8882, 0.3957, 0.9089], ["O", 0.3698, 0.6971, 0.8214], ["B", 0.8569, 0.655, 0.8179], ["O", 0.8183, 0.5616, 0.6622], ["O", 0.0228, 0.024, 0.4743], ["O", 0.3465, 0.1728, 0.8194], ["B", 0.268, 0.3175, 0.6655], ["O", 0.5413, 0.2663, 0.6229], ["O", 0.6214, 0.4009, 0.8781], ["Ti", 0.9738, 0.4592, 0.8708], ["O", 0.2947, 0.202, 0.6542], ["Ti", 0.4263, 0.1646, 0.6059], ["B", 0.9294, 0.9628, 0.5885], ["B", 0.6597, 0.1402, 0.9396], ["B", 0.7137, 0.9891, 0.6491], ["O", 0.1525, 0.6754, 0.5385], ["O", 0.8594, 0.7713, 0.6762], ["O", 0.3534, 0.9932, 0.7447], ["B", 0.0071, 0.4671, 0.506], ["O", 0.525, 0.5295, 0.4839], ["O", 0.5279, 0.2426, 0.8467], ["O", 0.3018, 0.9546, 0.9114], ["O", 0.694, 0.6405, 0.4451], ["B", 0.7821, 0.6855, 0.7504], ["O", 0.8844, 0.3648, 0.981], ["B", 0.4942, 0.4653, 0.517], ["O", 0.2077, 0.5415, 0.5888], ["B", 0.487, 0.7154, 0.6182], ["B", 0.9374, 0.8347, 0.6503], ["O", 0.227, 0.3402, 0.7028], ["O", 0.5007, 0.3927, 0.6764], ["B", 0.1525, 0.0036, 0.5929], ["O", 0.8894, 0.8401, 0.4435], ["B", 0.5567, 0.6537, 0.9426], ["O", 0.7944, 0.7752, 0.5018], ["B", 0.7456, 0.8127, 0.6927], ["O", 0.1218, 0.6174, 0.9771], ["O", 0.0133, 0.619, 0.6771], ["O", 0.8676, 0.6267, 0.7293], ["O", 0.016, 0.4359, 0.7065], ["O", 0.0501, 0.1567, 0.8021], ["O", 0.6817, 0.4157, 0.6409], ["O", 0.0912, 0.256, 0.9502], ["O", 0.2194, 0.7743, 0.9281], ["O", 0.6813, 0.605, 0.5437], ["O", 0.8855, 0.5537, 0.8361], ["B", 0.031, 0.2105, 0.8401], ["O", 0.0538, 0.808, 0.6522], ["O", 0.4402, 0.5261, 0.7244], ["B", 0.4571, 0.8703, 0.4852], ["O", 0.0423, 0.9739, 0.5785], ["O", 0.1567, 0.078, 0.9777], ["O", 0.0633, 0.4822, 0.5429], ["O", 0.4817, 0.4116, 0.9284], ["O", 0.7684, 0.2627, 0.4799], ["O", 0.7619, 0.0762, 0.6729], ["O", 0.5993, 0.1568, 0.976], ["O", 0.2499, 0.1597, 0.9187], ["O", 0.49, 0.0941, 0.562], ["O", 0.0812, 0.4546, 0.6383], ["O", 0.7309, 0.4594, 0.9492], ["O", 0.6298, 0.5501, 0.6933], ["B", 0.3683, 0.6044, 0.7426], ["B", 0.1032, 0.1109, 0.4777], ["B", 0.8993, 0.7973, 0.4832], ["O", 0.4845, 0.7489, 0.9421], ["B", 0.8801, 0.6351, 0.6883], ["B", 0.432, 0.1732, 0.8508], ["O", 0.6831, 0.8867, 0.6701], ["O", 0.933, 0.7908, 0.8926], ["O", 0.378, 0.3379, 0.9839], ["O", 0.662, 0.1948, 0.7454], ["B", 0.3615, 0.2028, 0.7814], ["O", 0.0835, 0.5523, 0.8936], ["B", 0.2537, 0.4783, 0.7833], ["O", 0.8927, 0.9166, 0.6265], ["O", 0.8783, 0.3782, 0.4352], ["O", 0.0588, 0.2559, 0.7386], ["B", 0.1979, 0.2985, 0.7407]]}, "definitions": "The barrier for holes is the channel's valence edge less the insulator's, and that for electrons is the insulator's conduction edge less the channel's. By our own rule, the glass's valence edge passes over one filled level for every 20 anions, which in oxides usually puts it 0.2 to 0.7 eV under the highest, and with nitrogen can put it further. Its conduction edge passes over up to as many empty levels that are spread over fewer than ten atoms.", "run_times": ["r²SCAN and HSE06 on the channel's crystal in our DFT code (8 atoms): 46 s on 16 vCPUs (Intel Xeon).", "melt, quench and vibrations of the glass with PET-MAD, 6 runs (130 atoms): 2,050 to 2,421 s each on 4 vCPUs (Intel Xeon).", "r²SCAN relaxation of the glass in our DFT code, 6 runs (130 atoms): 234 to 874 s each on 16 vCPUs (AMD EPYC).", "levels of the glass in our DFT code, once with HSE06 and twice with dielectric-dependent PBE0, 6 runs (130 atoms): 256 to 439 s each on 16 vCPUs (AMD EPYC).", "melt and quench of the insulator on the channel with PET-MAD, 10 runs (258 atoms): 998 to 2,113 s each on 16 vCPUs (AMD EPYC, Intel Xeon).", "r²SCAN relaxation of the stack in our DFT code, 10 runs (258 atoms): 257 to 574 s each on 16 vCPUs (AMD EPYC, Intel Xeon)."]}